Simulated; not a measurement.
{"formula": "Ca2GaIrO6", "space_group": "P2_1/c", "property": "phonon spectrum", "method": {"name": "harmonic phonons by finite displacements in r²SCAN", "program": "The DFT code for the forces and phonopy 4.13 for the interpolation, with our own scripts for the force constants and sums", "known_error": "In our tests of r²SCAN on magnetic insulators, mostly with a U, the highest optical frequency at Γ, without any longitudinal shift, was typically 1% from the measured one and at worst 35% (17 crystals), and the entropy, which lacks the spins' part, up to 22% too low (4)."}, "notes": ["The force constants are from frozen waves at 8 distinct wavevectors, on a superlattice that is at least 10 Å across.", "Its magnetic state has less symmetry than its space group, as has any distortion that comes with it, which can split modes, and where it makes two kinds of one named point, the softer is listed.", "The sums over the modes are given whether or not the crystal survives to each temperature, and leave out anharmonicity, thermal expansion and the spins' part.", "An instability between the calculated wavevectors could be missed, as could a weak one to a uniform strain.", "The Debye temperature is that of a Debye spectrum with the same mean frequency, and can lie far from the usual one, which rests on the sound waves.", "The dispersion's lines are in the reciprocal axes of the conventional cell, and run from Γ up to the wave that doubles the primitive cell. A point with * is interpolated, which is least sure for the lowest branches, and can make a real mode imaginary. Without the LO–TO splitting, its longitudinal modes may be too low at ζ = 0, and any interpolated point is less sure.", "Wavevectors q are in the reciprocal axes of the conventional cell.", "The values leave out spin–orbit coupling.", "The remaining notes are on the crystal's structure and ground state.", "The magnetic orders were compared without spin–orbit coupling, which is strong on Ir, and can change which is lowest.", "r²SCAN can choose the wrong magnetic order, or give one to a crystal that really has none."], "caution": "Some of these results are doubtful; see the notes after them.", "values": {"has_imaginary_modes": false, "highest_frequency_cm-1": 755, "optical_frequencies_at_gamma_cm-1": [106, 121, 146, 153, 156, 167, 169, 170, 177, 186, 188, 204, 206, 211, 219, 220, 223, 226, 241, 244, 251, 253, 259, 274, 276, 279, 288, 292, 314, 317, 340, 345, 354, 361, 368, 371, 388, 411, 421, 425, 430, 432, 437, 455, 461, 496, 508, 571, 585, 589, 595, 605, 605, 617, 622, 731, 755], "frequencies_at_zone_boundary_cm-1": {"q = (0, 0, 1/2)": [70, 70, 82, 82, 135, 135, 146, 146, 173, 173, 182, 182, 188, 188, 198, 198, 210, 210, 214, 214, 226, 226, 242, 242, 267, 267, 276, 276, 282, 282, 301, 301, 333, 333, 350, 350, 371, 371, 380, 380, 409, 409, 437, 437, 442, 442, 452, 452, 510, 510, 540, 540, 589, 589, 613, 613, 643, 643, 746, 746], "q = (1/2, 1/2, 1/2)": [91, 91, 114, 114, 141, 141, 142, 142, 151, 151, 158, 158, 170, 170, 184, 184, 190, 190, 210, 210, 230, 230, 253, 253, 261, 261, 283, 283, 309, 309, 322, 322, 342, 342, 364, 364, 368, 368, 387, 387, 401, 401, 436, 436, 452, 452, 455, 455, 553, 553, 583, 583, 586, 586, 603, 603, 628, 628, 726, 726], "q = (1/2, 0, 0)": [92, 105, 106, 108, 121, 127, 136, 144, 149, 154, 156, 163, 197, 204, 204, 207, 212, 217, 218, 233, 234, 237, 239, 241, 257, 262, 272, 280, 288, 292, 307, 318, 324, 332, 357, 361, 363, 364, 386, 399, 404, 410, 416, 431, 437, 444, 452, 467, 510, 511, 535, 544, 577, 586, 635, 638, 651, 655, 742, 745], "q = (1/2, 0, 1/2)": [95, 95, 100, 100, 128, 128, 140, 140, 153, 153, 172, 172, 179, 179, 201, 201, 212, 212, 221, 221, 237, 237, 249, 249, 261, 261, 271, 271, 293, 293, 308, 308, 340, 340, 350, 350, 364, 364, 393, 393, 401, 401, 431, 431, 446, 446, 461, 461, 516, 516, 555, 555, 600, 600, 605, 605, 646, 646, 741, 741], "q = (0, 1/2, 0)": [97, 97, 109, 109, 129, 129, 138, 139, 160, 160, 163, 163, 180, 180, 189, 190, 198, 199, 230, 231, 247, 247, 251, 253, 264, 266, 267, 269, 284, 284, 313, 315, 331, 331, 348, 348, 367, 368, 400, 401, 410, 411, 423, 424, 430, 431, 464, 464, 521, 524, 551, 552, 594, 600, 615, 617, 636, 637, 743, 743], "q = (0, 1/2, 1/2)": [97, 97, 112, 112, 113, 113, 133, 133, 147, 147, 166, 166, 205, 205, 208, 208, 211, 211, 230, 230, 239, 239, 246, 246, 253, 253, 266, 266, 289, 289, 319, 319, 322, 322, 358, 358, 371, 371, 381, 381, 411, 411, 430, 430, 433, 433, 455, 455, 513, 513, 541, 541, 586, 586, 628, 628, 653, 653, 746, 746], "q = (1/2, 1/2, 0)": [108, 109, 114, 114, 129, 129, 133, 133, 141, 142, 153, 153, 169, 169, 174, 174, 212, 213, 225, 225, 239, 240, 250, 252, 254, 255, 280, 280, 307, 310, 327, 328, 339, 340, 349, 351, 370, 371, 384, 385, 408, 408, 431, 433, 441, 441, 467, 467, 515, 515, 579, 584, 588, 589, 620, 621, 639, 642, 727, 728]}, "dispersion_cm-1": {"(ζ, 0, 0)": {"ζ = 0": [0, 0, 0, 106, 121, 146, 153, 156, 167, 169, 170, 177, 186, 188, 204, 206, 211, 219, 220, 223, 226, 241, 244, 251, 253, 259, 274, 276, 279, 288, 292, 314, 317, 340, 345, 354, 361, 368, 371, 388, 411, 421, 425, 430, 432, 437, 455, 461, 496, 508, 571, 585, 589, 595, 605, 605, 617, 622, 731, 755], "ζ = 1/4*": [61, 71, 107, 114, 124, 135, 139, 144, 151, 161, 170, 176, 186, 191, 199, 201, 212, 213, 224, 227, 230, 238, 243, 248, 257, 273, 276, 281, 281, 286, 300, 314, 324, 333, 352, 357, 362, 370, 374, 385, 404, 414, 430, 431, 437, 442, 455, 469, 507, 515, 535, 561, 586, 593, 620, 626, 630, 642, 740, 751], "ζ = 1/2": [92, 105, 106, 108, 121, 127, 136, 144, 149, 154, 156, 163, 197, 204, 204, 207, 212, 217, 218, 233, 234, 237, 239, 241, 257, 262, 272, 280, 288, 292, 307, 318, 324, 332, 357, 361, 363, 364, 386, 399, 404, 410, 416, 431, 437, 444, 452, 467, 510, 511, 535, 544, 577, 586, 635, 638, 651, 655, 742, 745]}, "(0, ζ, 0)": {"ζ = 0": [0, 0, 0, 106, 121, 146, 153, 156, 167, 169, 170, 177, 186, 188, 204, 206, 211, 219, 220, 223, 226, 241, 244, 251, 253, 259, 274, 276, 279, 288, 292, 314, 317, 340, 345, 354, 361, 368, 371, 388, 411, 421, 425, 430, 432, 437, 455, 461, 496, 508, 571, 585, 589, 595, 605, 605, 617, 622, 731, 755], "ζ = 1/4*": [52, 60, 93, 114, 125, 139, 142, 142, 163, 171, 172, 177, 179, 183, 188, 192, 207, 212, 221, 225, 235, 240, 250, 253, 255, 270, 276, 278, 285, 287, 296, 313, 323, 337, 342, 357, 366, 369, 379, 391, 412, 419, 420, 425, 433, 433, 459, 466, 507, 513, 552, 579, 597, 603, 604, 612, 622, 627, 736, 752], "ζ = 1/2": [97, 97, 109, 109, 129, 129, 138, 139, 160, 160, 163, 163, 180, 180, 189, 190, 198, 199, 230, 231, 247, 247, 251, 253, 264, 266, 267, 269, 284, 284, 313, 315, 331, 331, 348, 348, 367, 368, 400, 401, 410, 411, 423, 424, 430, 431, 464, 464, 521, 524, 551, 552, 594, 600, 615, 617, 636, 637, 743, 743]}, "(0, 0, ζ)": {"ζ = 0": [0, 0, 0, 106, 121, 146, 153, 156, 167, 169, 170, 177, 186, 188, 204, 206, 211, 219, 220, 223, 226, 241, 244, 251, 253, 259, 274, 276, 279, 288, 292, 314, 317, 340, 345, 354, 361, 368, 371, 388, 411, 421, 425, 430, 432, 437, 455, 461, 496, 508, 571, 585, 589, 595, 605, 605, 617, 622, 731, 755], "ζ = 1/4*": [36, 43, 71, 97, 111, 144, 154, 159, 163, 171, 179, 179, 190, 192, 203, 203, 205, 207, 211, 223, 224, 239, 241, 251, 256, 267, 269, 278, 279, 289, 293, 312, 322, 339, 347, 353, 365, 370, 373, 387, 410, 415, 427, 433, 439, 440, 451, 460, 501, 510, 552, 563, 587, 590, 612, 614, 628, 635, 736, 753], "ζ = 1/2": [70, 70, 82, 82, 135, 135, 146, 146, 173, 173, 182, 182, 188, 188, 198, 198, 210, 210, 214, 214, 226, 226, 242, 242, 267, 267, 276, 276, 282, 282, 301, 301, 333, 333, 350, 350, 371, 371, 380, 380, 409, 409, 437, 437, 442, 442, 452, 452, 510, 510, 540, 540, 589, 589, 613, 613, 643, 643, 746, 746]}}, "density_of_states": {"bin_width_cm-1": 40, "percent_of_modes": [0, 1, 5, 10, 10, 10, 10, 7, 7, 7, 8, 5, 2, 4, 3, 6, 2, 0, 3]}, "mean_frequency_cm-1": 335, "mean_frequency_by_element_cm-1": {"Ca": 214, "Ga": 216, "Ir": 200, "O": 418}, "debye_temperature_of_the_mean_frequency_K": 643, "widest_gap_cm-1": 71, "branch_groups": [{"branches": 48, "range_cm-1": [0, 471], "kinetic_energy_percent": {"O": 51, "Ca": 25, "Ga": 12, "Ir": 12}}, {"branches": 10, "range_cm-1": [496, 655], "kinetic_energy_percent": {"O": 96}}, {"branches": 2, "range_cm-1": [726, 755], "kinetic_energy_percent": {"O": 97}}], "zero_point_energy_meV_per_atom": 62.3, "vibrational_free_energy_meV_per_atom": {"50 K": 62, "100 K": 61, "200 K": 52, "298 K": 36, "600 K": -51, "1000 K": -223}, "vibrational_entropy_J_per_K_mol_atoms": {"50 K": 0.8, "100 K": 4.2, "200 K": 12.4, "298 K": 19.5, "600 K": 34.8, "1000 K": 47.0}, "isochoric_heat_capacity_J_per_K_mol_atoms": {"50 K": 2.3, "100 K": 7.9, "200 K": 15.9, "298 K": 19.7, "600 K": 23.4, "1000 K": 24.3}, "isochoric_specific_heat_at_298_K_J_per_g_K": 0.45, "mean_on_site_force_constant_N_per_m": {"Ca": 123, "Ga": 218, "Ir": 660, "O": 189}, "rms_displacement_along_one_axis_at_298_K_Å": {"Ca": 0.08, "Ga": 0.063, "Ir": 0.05, "O": 0.079}, "rms_displacement_along_one_axis_at_0_K_Å": {"Ca": 0.048, "Ga": 0.036, "Ir": 0.025, "O": 0.056}, "rms_displacement_by_axis_at_298_K_Å": {"Ca": {"a": 0.081, "b": 0.078, "c": 0.08}, "Ga": {"a": 0.066, "b": 0.063, "c": 0.062}, "Ir": {"a": 0.051, "b": 0.05, "c": 0.049}, "O": {"a": 0.078, "b": 0.079, "c": 0.078}}}, "structure": {"cell": {"a": 5.357, "b": 5.471, "c": 9.36, "beta": 125.3}, "sites": [["Ca", "4e", 0.2593, 0.0529, 0.7476], ["Ga", "2a", 0, 0, 0], ["Ir", "2d", 0.5, 0, 0.5], ["O", "4e", 0.1578, 0.0234, 0.247], ["O", "4e", 0.2498, 0.7072, 0.0489], ["O", "4e", 0.3481, 0.21, 0.0431]], "relaxed_in": "r²SCAN", "starting_structure": "a calculated one from the Alexandria database"}, "ground_state": {"method": "r²SCAN", "program": "dft", "energy_above_hull_meV_per_atom": 29, "magnetic_order": "antiferromagnetic"}, "notes_on_the_results": {"notes": ["With so small a gap the electrons are smeared by 0.15 eV, as a metal's are, which can put some of them across it.", "The band gap in r²SCAN is too small for Born charges, so the LO–TO splitting is left out near Γ, and the top of each band of modes may be too low. So may the highest frequency, and any gap between the bands may be too wide or not be real.", "The zone's boundary is listed only where a wave doubles the cell. The softest mode there has 45% of its kinetic energy on Ir, 21% on O, 18% on Ca and 17% on Ga, and moves the atoms mostly along a.", "The forces are those of its calculated antiferromagnetic order at 0 K.", "The remaining notes are on the crystal's structure and ground state.", "The ground state's band edges weren't searched for again with spin–orbit coupling, so its gap with that may be too wide.", "Without a U, the gap in r²SCAN of a compound with moments on an open d shell can be several times too narrow.", "By the formula's charges, its Ir has four 5d electrons, and in an octahedron spin–orbit coupling usually leaves such an ion with no moment (J = 0). So the real crystal may well have no moments on Ir, and no order of them. In our tests K₂OsBr₆ and Ba₂YIrO₆ kept their moments even with the coupling, though both are really non-magnetic (Warzanowski et al., doi:10.1103/PhysRevB.108.125120, 2023; and Hammerath et al., arXiv:1707.06027, 2017)."]}, "run_times": {"this_property": ["r²SCAN single point, 273 runs (spin-polarised): from 55 s (40 atoms, 96 k-points) to 7.0 min (80 atoms, 48 k-points) on 16 vCPUs, summing to 13 h.", "phonopy, phonon spectrum and thermal properties from given force constants (20 atoms): 2 s on 4 vCPUs (Intel Xeon).", "phonopy, phonon density of states from given force constants (20 atoms): 3 s on 4 vCPUs (Intel Xeon).", "phonopy, phonon dispersion from given force constants (20 atoms): 2 s on 4 vCPUs (Intel Xeon).", "Together these used 215 vCPU-hours."]}}